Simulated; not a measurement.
{"formula": "RbBe2F5", "space_group": "C2", "property": "piezoelectric response", "method": {"name": "r²SCAN, from the Berry phases and stresses of strained cells, the Born charges and the vibrations at Γ, at 0 K", "program": "dft", "known_error": "In our tests of r²SCAN on three crystals like wurtzite, d₃₃ was 2 to 20% from the measured one, and a soft crystal's coefficients, or those whose electrons' and atoms' parts largely cancel, can be much further off."}, "notes": ["The coefficients are the independent ones of one domain, in Voigt's notation, with x along a and y in the plane of a and b. e is for a held strain, and d for a free crystal. Both change sign in the inverted crystal.", "The remaining notes are on the crystal's structure and ground state.", "The gap of a halide in r²SCAN is typically 25 to 35% too narrow, by our tests."], "caution": "Some of these results are doubtful; see the notes after them.", "structure": {"cell": {"a": 8.184, "b": 4.474, "c": 6.157, "beta": 94.76}, "sites": [["Rb", "2a", 0, 0, 0], ["Be", "4c", 0.1657, 0.5839, 0.5885], ["F", "2b", 0, 0.7378, 0.5], ["F", "4c", 0.1622, 0.4804, 0.8179], ["F", "4c", 0.1967, 0.3265, 0.4248]], "relaxed_in": "r²SCAN", "starting_structure": "a calculated one from the Materials Project"}, "values": {"largest_longitudinal_e_C_per_m2": 0.15, "largest_longitudinal_d_pC_per_N": 2.7, "largest_shear_d_pC_per_N": 4.4, "size_of_hydrostatic_d_pC_per_N": null, "largest_longitudinal_g_mV_m_per_N": 68.9, "largest_thickness_coupling_k2_percent": 1.0, "largest_shear_thickness_coupling_k2_percent": 1.0, "largest_clamped_film_e31f_C_per_m2": 0.06, "largest_harvesting_figure_GPa": 0.08, "e_C_per_m2": {"e14": -0.03, "e16": 0.09, "e21": 0.05, "e22": 0.13, "e23": 0.04, "e25": -0.06, "e34": 0.0, "e36": -0.03}, "d_pC_per_N": null, "elastic_constants_GPa": {"C11": 57.5, "C12": 14.6, "C13": 16.2, "C22": 40.1, "C23": 9.1, "C33": 27.4, "C44": 16.5, "C55": 20.7, "C66": 20.3, "C15": 6.0, "C25": -15.3, "C35": -0.9, "C46": -5.2}}, "ground_state": {"method": "r²SCAN", "program": "dft", "energy_above_hull_meV_per_atom": 0, "magnetic_order": "none"}, "notes_on_the_results": {"notes": ["Those differ slightly, which adds to the error of any difference between the runs, and can by itself fail a check.", "Strain coefficients, for a free crystal, as calculated but too unsure to count: d₁₄ = −0.2, d₁₆ = 4.2, d₂₁ = 0.1, d₂₂ = 2.6, d₂₃ = 0.6, d₂₅ = −0.9, d₃₄ = −0.4 and d₃₆ = −1.6 pC/N.", "The longitudinal e is largest in size along (x, y, z) = (−0.56, 0.78, 0.28), at +0.15 C/m². Of that, −0.04 comes from the electrons with the atoms held, and +0.19 from the atoms' shifts, to which the vibration at 77 cm⁻¹ (65% F and 29% Rb, by kinetic energy) gives +0.11.", "A plate's most nearly longitudinal thickness vibration has a coupling k² of up to 1.0%, with the plate's normal along b. Along it, the static permittivity with the cell held is 4.4, and the stiffness against stretching is 40 GPa. A shear thickness vibration's k² is up to 1.0%, with the normal along (x, y, z) = (−0.98, 0.00, 0.20). Its motion is along (x, y, z) = (0.00, 1.00, 0.00), with an e of 0.09 C/m² in size and a stiffness at zero field of 22.2 GPa. The static permittivity along that normal is 4.5.", "In a film that its substrate holds in the plane, the transverse coefficient e₃₁,f, which is the charge on its faces for a stretch in the plane, is up to 0.06 C/m² in size, with the film's normal along (x, y, z) = (0.40, 0.48, 0.78). With that normal, e₃₁,f is +0.06 C/m² for a stretch along (x, y, z) = (0.36, 0.70, −0.61), against +0.02 for one across that. Of the +0.06, −0.04 comes from the electrons with the atoms held, and +0.10 from the atoms' shifts, to which the vibration at 938 cm⁻¹ (79% Be and 21% F, by kinetic energy) gives +0.17. The harvesting figure e₃₁,f²/ε is up to 0.08 GPa, with the normal along (x, y, z) = (0.40, 0.48, 0.78), where the film's relative permittivity is 4.6.", "The strain coefficients d are too unsure to count one by one, since together they would change by more than a quarter with C₁₁, C₂₂, … C₆₆ each 1 GPa stiffer and the vibrations stiffer by their likely error. Most of that change comes from the vibrations, the lowest of which is at 58 cm⁻¹. The largest longitudinal d is less sensitive, and is 2.7 pC/N in size, with the field along (x, y, z) = (−0.48, 0.87, 0.14). A plate's largest voltage coefficient g is less sensitive, and is 68.9 mV m/N in size, with the field along (x, y, z) = (−0.46, 0.87, 0.14). The largest shear coefficient is less sensitive, and is 4.4 pC/N in size, with the field along (x, y, z) = (−0.98, 0.00, 0.19). The hydrostatic coefficient is too unsure to count as a result, since a small error in the forces would change it by more than a quarter. For a field along the polar axis, in whichever sense gives the larger result, the least of the three principal strain coefficients is −0.1 pC/N. That is no further from zero than its error of 0.8 pC/N, so its sign isn't settled.", "Those oversensitive figures came out as follows: the hydrostatic coefficient 3.4 pC/N.", "The remaining notes are on the crystal's structure and ground state.", "The crystal's relaxation began in space group P1 with 8 atoms in the primitive cell, and ended within 0.03 Å of the higher symmetry of space group C2."]}, "run_times": {"this_property": ["r²SCAN DFPT Γ-point phonons, permittivity and Born charges with their ground state (8 atoms, 90 k-points, further k-points of its own for the field's response): 18 s on 16 vCPUs (AMD EPYC).", "r²SCAN single point with Berry-phase polarisation (8 atoms, 144 k-points): 23 s on 4 vCPUs (AMD EPYC).", "r²SCAN single point with Berry-phase polarisation, 12 runs (8 atoms, 144 k-points): 11 to 18 s each on 4 vCPUs (AMD EPYC), summing to 3.1 min.", "Together these used 19 vCPU-minutes."]}}